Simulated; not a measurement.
{"conductor": "Ir (fcc)", "space_group": "Fm-3m (225)", "shape": "a free-standing (100) film", "atoms_in_the_bare_cut's_repeat": "Ir6", "cover_on_the_upper_face": "O", "nominal_thickness_nm_at_r²SCAN's_lattice": 1.16, "series": ["The (100) films of Ir (fcc), with O on the upper face", "Covers on the 1.16 nm (100) film of Ir (fcc)"], "about": "The ballistic conductance counts the channels that are open along the current, with the atoms at rest. It's the most that this perfect periodic structure could pass, with ideal contacts, and isn't a resistivity: a real line conducts far less once it's longer than a mean free path, and roughness can scatter its surface's states most.", "method": "Plane-wave PAW DFT in VASP, in r²SCAN, PBEsol, RPBE and PBEsol+SOC, at 450 eV, with the datasets O and Ir, about 13 Å of vacuum and no dipole correction. The structure is r²SCAN's, and in PBEsol and RPBE it's scaled evenly to that method's own bulk volume, without being relaxed again. PBEsol+SOC adds spin–orbit coupling to PBEsol's converged potential, without further self-consistency. The self-consistent run, which gives the work function, has a Gaussian smearing of 0.06 eV, and k-points that span 60 Å or more. In its fixed potential we took the bands and their slopes at 156 k-points in r²SCAN. Our own script then continued each level linearly across its cell of that mesh, found the chemical potential at 300 K, and averaged the number of open channels over the electrons' energies. The bulk's values are calculated likewise, along the same direction. The nominal thickness is that of a layer that holds the conductor's atoms at the bulk's mean volume for an atom. The adsorption energy is over the bare film and half of a molecule of O2, at 0 K and with no zero-point energy, so a negative one binds. 1 fΩ m² is 10⁻¹⁵ Ω m², and one quantum is 77.5 µS.", "structure_found_by": "It's a flat cut through the crystal. It keeps r²SCAN's bulk lattice along its plane, in the shortest repeat. PBEsol relaxed all its atoms, both as cut and from a shaken start with no symmetry. The shaken one ended no lower, to within 4 meV, so r²SCAN then relaxed the other. Longer repeats and other packings weren't searched, so it needn't be the lowest form, and a real film might reconstruct or break up. One O atom in each 2 of those repeats was then set on the upper face at 6 places in turn, and the whole film was shaken and relaxed in PBEsol. Those ended up to 0.84 eV apart, and r²SCAN relaxed the lowest, in any symmetry that it nearly had and that cost it no energy. Other coverages, other orders and starts beneath the face weren't tried. The cover has one atom in every 2 repeats of the bare film, or 6.7 per nm². It's perfectly ordered, so it changes the bands but scatters nothing. Its atoms lie 3.9 Å apart, in rows that are 3.9 Å apart and run at 45° to [011] and 0° to [001]. r²SCAN's relaxation has 0.1 eV of smearing, and k-points that span 40 Å or more. With those it also tried a start with parallel moments and one with mixed signs. No moment of 0.1 μB stayed that lowers the cell by 3 meV, so the final runs start with no spin.", "tests": "Our sums gave free electrons' exact conductance within 1% in one, two and three dimensions, but they can miscount at a node or a small gap, usually upwards, unless the mesh there is very fine. Several metals' bulk conductances are within about 1% of those that a second code, our DFT code, gave by another method, and CoSi's and CuAl2's within 3%. A finer mesh moved most tested bulks' by at most about 1%. In seven films, of Cu, Ru, Mo, NiAl, MoP, CoSi and NbAs, a cutoff of 600 eV, 5 Å more vacuum, denser k-points or a finer mesh for the bands moved r²SCAN's conductance by at most 1.1%, its excess energy by 0.4% and its work function by 0.03 eV (0.7%). ", "lab_check": "The conductance hasn't been checked against measurements. The work functions missed our check, on 24 clean faces of ten elements, in films of 1.5 nm or more, against Derry, Kern and Worth's recommended values (as arXiv:1902.07811 quotes them). On average r²SCAN's were 0.28 eV (5.9%) off, PBEsol's 0.20 eV (4.2%) and RPBE's 0.41 eV (8.7%), mostly too low, where our mark was 5%. Their changes between faces were 38 to 43% off, against a mark of 35%, though about 89% had the right sign.", "results": {"r²SCAN": {"ballistic_conductance_along": {"[011]": {"in_quanta_of_2e2_over_h_per_nm_of_width": 18.7, "per_area_of_the_cross_section_per_fOhm_m2": 1.26, "the_bulk's_per_fOhm_m2": 2.01, "over_the_bulk's": 0.626, "over_the_bare_film's": 0.74, "quanta_with_the_chemical_potential_shifted_by_eV": {"-0.2": 18.6, "-0.1": 18.1, "+0.1": 19.5, "+0.2": 18.3}, "conductivity_over_the_bulk's_if_all_states_had_one_lifetime": 0.397}, "[001]": {"in_quanta_of_2e2_over_h_per_nm_of_width": 19.8, "per_area_of_the_cross_section_per_fOhm_m2": 1.32, "the_bulk's_per_fOhm_m2": 2.02, "over_the_bulk's": 0.655, "over_the_bare_film's": 0.764, "quanta_with_the_chemical_potential_shifted_by_eV": {"-0.2": 19.9, "-0.1": 19.3, "+0.1": 20.5, "+0.2": 20.2}, "conductivity_over_the_bulk's_if_all_states_had_one_lifetime": 0.384}}, "density_of_states_at_the_chemical_potential_per_eV_and_atom_of_the_conductor": 1.06, "the_bulk's_density_of_states": 0.876, "mean_of_the_two_faces'_work_functions_eV": 5.99, "adsorption_energy_eV_per_atom": -1.95}, "PBEsol": {"lengths_scaled_by": 0.9951, "ballistic_conductance_along": {"[011]": {"in_quanta_of_2e2_over_h_per_nm_of_width": 18.9, "per_area_of_the_cross_section_per_fOhm_m2": 1.27, "the_bulk's_per_fOhm_m2": 2.04, "over_the_bulk's": 0.622, "over_the_bare_film's": 0.732, "quanta_with_the_chemical_potential_shifted_by_eV": {"-0.2": 18.6, "-0.1": 18.2, "+0.1": 19.5, "+0.2": 18.4}, "conductivity_over_the_bulk's_if_all_states_had_one_lifetime": 0.393}, "[001]": {"in_quanta_of_2e2_over_h_per_nm_of_width": 20.1, "per_area_of_the_cross_section_per_fOhm_m2": 1.35, "the_bulk's_per_fOhm_m2": 2.06, "over_the_bulk's": 0.657, "over_the_bare_film's": 0.765, "quanta_with_the_chemical_potential_shifted_by_eV": {"-0.2": 20.0, "-0.1": 19.7, "+0.1": 20.8, "+0.2": 20.6}, "conductivity_over_the_bulk's_if_all_states_had_one_lifetime": 0.381}}, "density_of_states_at_the_chemical_potential_per_eV_and_atom_of_the_conductor": 1.09, "the_bulk's_density_of_states": 0.895, "mean_of_the_two_faces'_work_functions_eV": 5.95, "adsorption_energy_eV_per_atom": -2.04}, "RPBE": {"lengths_scaled_by": 1.0091, "ballistic_conductance_along": {"[011]": {"in_quanta_of_2e2_over_h_per_nm_of_width": 18.5, "per_area_of_the_cross_section_per_fOhm_m2": 1.23, "the_bulk's_per_fOhm_m2": 1.99, "over_the_bulk's": 0.616, "over_the_bare_film's": 0.731, "quanta_with_the_chemical_potential_shifted_by_eV": {"-0.2": 18.5, "-0.1": 18.1, "+0.1": 19.2, "+0.2": 18.3}, "conductivity_over_the_bulk's_if_all_states_had_one_lifetime": 0.392}, "[001]": {"in_quanta_of_2e2_over_h_per_nm_of_width": 19.7, "per_area_of_the_cross_section_per_fOhm_m2": 1.31, "the_bulk's_per_fOhm_m2": 2.01, "over_the_bulk's": 0.65, "over_the_bare_film's": 0.763, "quanta_with_the_chemical_potential_shifted_by_eV": {"-0.2": 19.8, "-0.1": 19.4, "+0.1": 20.3, "+0.2": 20.2}, "conductivity_over_the_bulk's_if_all_states_had_one_lifetime": 0.379}}, "density_of_states_at_the_chemical_potential_per_eV_and_atom_of_the_conductor": 1.16, "the_bulk's_density_of_states": 0.967, "mean_of_the_two_faces'_work_functions_eV": 5.73, "adsorption_energy_eV_per_atom": -1.62}, "PBEsol+SOC": {"lengths_scaled_by": 0.9951, "ballistic_conductance_along": {"[011]": {"in_quanta_of_2e2_over_h_per_nm_of_width": 15.8, "per_area_of_the_cross_section_per_fOhm_m2": 1.07, "the_bulk's_per_fOhm_m2": 1.94, "over_the_bulk's": 0.549, "over_the_bare_film's": 0.73, "quanta_with_the_chemical_potential_shifted_by_eV": {"-0.2": 17.3, "-0.1": 16.9, "+0.1": 16.3, "+0.2": 17.3}, "conductivity_over_the_bulk's_if_all_states_had_one_lifetime": 0.327}, "[001]": {"in_quanta_of_2e2_over_h_per_nm_of_width": 17.2, "per_area_of_the_cross_section_per_fOhm_m2": 1.16, "the_bulk's_per_fOhm_m2": 1.95, "over_the_bulk's": 0.594, "over_the_bare_film's": 0.759, "quanta_with_the_chemical_potential_shifted_by_eV": {"-0.2": 18.4, "-0.1": 17.9, "+0.1": 17.6, "+0.2": 18.3}, "conductivity_over_the_bulk's_if_all_states_had_one_lifetime": 0.338}}, "density_of_states_at_the_chemical_potential_per_eV_and_atom_of_the_conductor": 1.08, "the_bulk's_density_of_states": 0.91}}, "agreement_on_the_conductance_per_area": {"[011]": {"range_across_methods_as_percent_of_their_mean": 17, "it_is": "below the bulk's in every method"}, "[001]": {"range_across_methods_as_percent_of_their_mean": 15, "it_is": "below the bulk's in every method"}}, "inside_the_film": {"about": "In r²SCAN. The shares of the conductance along [011] weigh each state by its projections on the atoms' spheres, which favour d orbitals.", "layers": 6, "spacings_of_the_top_layers_in_the_bulk_and_here_A": [[1.926, 1.899], [1.926, 1.923], [1.926, 1.936]], "the_cover": {"atoms_per_nm2": 6.7, "height_over_the_conductor's_highest_atom_A": 1.29, "bonds_within_1.25_times_its_shortest_A": {"Ir": [1.93, 1.93]}, "percent_of_the_conductance": 3.3}, "percent_of_the_conductance_by_layer_from_the_top": [["Ir2", 16.7], ["Ir2", 16.2], ["Ir2", 15.3], ["Ir2", 13.7], ["Ir2", 15.4], ["Ir2", 19.3]]}, "structure_in_r²SCAN": {"repeat_A": [[2.724, 2.724, 0.0], [-2.724, 2.724, 0.0]], "currents'_directions": {"[011]": [1.0, 0.0, 0.0], "[001]": [0.707, 0.707, 0.0]}, "atoms_A": [["Ir", 1.359, 1.252, 7.502], ["Ir", -0.007, -0.104, 9.324], ["Ir", 1.359, 1.262, 11.264], ["Ir", 0.004, -0.104, 13.199], ["Ir", 1.359, 1.241, 15.122], ["Ir", 0.066, -0.104, 17.021], ["Ir", 1.359, 3.987, 7.502], ["Ir", 0.0, 2.62, 9.324], ["Ir", 1.359, 3.977, 11.264], ["Ir", -0.011, 2.62, 13.199], ["Ir", 1.359, 3.999, 15.122], ["Ir", -0.073, 2.62, 17.021], ["O", 1.359, 2.62, 18.312]]}, "run_times": ["r²SCAN relaxation of a bulk crystal, in VASP, 2 runs (1 atoms): 13 to 29 s each on 16 vCPUs (AMD EPYC).", "r²SCAN bands of a bulk crystal, in VASP (1 atoms): 200 s on 16 vCPUs (AMD EPYC).", "PBEsol relaxation of a bulk crystal, in VASP, 2 runs (1 atoms): 6 to 26 s each on 16 vCPUs (AMD EPYC).", "PBEsol bands of a bulk crystal, in VASP (1 atoms): 95 s on 16 vCPUs (AMD EPYC).", "RPBE relaxation of a bulk crystal, in VASP, 2 runs (1 atoms): 7 to 15 s each on 16 vCPUs (AMD EPYC).", "RPBE bands of a bulk crystal, in VASP (1 atoms): 379 s on 16 vCPUs (AMD EPYC).", "PBEsol bands with spin–orbit coupling of a bulk crystal, in VASP (1 atoms): 740 s on 16 vCPUs (AMD EPYC).", "PBEsol relaxation of a film, in VASP, 9 runs (6 to 13 atoms): 70 to 1,785 s each on 16 vCPUs (AMD EPYC, Intel Xeon).", "r²SCAN relaxation of a film, in VASP, 2 runs (6 to 13 atoms): 175 to 1,166 s each on 16 vCPUs (AMD EPYC).", "r²SCAN single point of a film, in VASP, 5 runs (6 to 13 atoms): 56 to 1,309 s each on 16 vCPUs (AMD EPYC, Intel Xeon).", "r²SCAN bands of a film, in VASP, 2 runs (6 to 13 atoms): 543 to 1,615 s each on 16 vCPUs (AMD EPYC, Intel Xeon).", "r²SCAN single point of a bulk crystal, in VASP (1 atoms): 42 s on 16 vCPUs (Intel Xeon).", "PBEsol bands of a film, in VASP, 2 runs (6 to 13 atoms): 95 to 802 s each on 16 vCPUs (AMD EPYC, Intel Xeon).", "PBEsol single point of a bulk crystal, in VASP (1 atoms): 30 s on 16 vCPUs (Intel Xeon).", "RPBE bands of a film, in VASP, 2 runs (6 to 13 atoms): 103 to 867 s each on 16 vCPUs (AMD EPYC, Intel Xeon).", "RPBE single point of a bulk crystal, in VASP (1 atoms): 15 s on 16 vCPUs (AMD EPYC).", "PBEsol bands with spin–orbit coupling of a film, in VASP, 2 runs (6 to 13 atoms): 652 to 2,313 s each on 16 vCPUs (AMD EPYC, Intel Xeon).", "PBEsol relaxation of a film, in VASP, which ended unfinished (13 atoms): 1,681 s on 16 vCPUs (AMD EPYC).", "r²SCAN relaxation of a molecule, in VASP, 2 runs (2 atoms): 24 to 63 s each on 16 vCPUs (AMD EPYC).", "r²SCAN single point of a molecule, in VASP (2 atoms): 34 s on 16 vCPUs (AMD EPYC).", "PBEsol single point of a film, in VASP (6 atoms): 33 s on 16 vCPUs (AMD EPYC).", "PBEsol relaxation of a molecule, in VASP, 2 runs (2 atoms): 14 to 30 s each on 16 vCPUs (AMD EPYC).", "PBEsol single point of a molecule, in VASP (2 atoms): 14 s on 16 vCPUs (AMD EPYC).", "RPBE single point of a film, in VASP (6 atoms): 39 s on 16 vCPUs (AMD EPYC).", "RPBE relaxation of a molecule, in VASP, 2 runs (2 atoms): 17 to 28 s each on 16 vCPUs (AMD EPYC).", "RPBE single point of a molecule, in VASP (2 atoms): 13 s on 16 vCPUs (AMD EPYC)."]}